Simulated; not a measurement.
{"material": "amorphous Sc₂O₃", "defect": "Si in place of Sc", "method": "These results are calculated by density functional theory, in the hybrid HSE06 unless a key names another functional. The film is modelled by 6 periodic cells, with no surface, which were chosen from 11 for a low energy and a wide gap. First the learned potential PET-MAD-S 1.6 quenched them from the melt at about 300 K/ps, with springs to keep hot anions from pairing. r²SCAN then aged each by keeping whichever of over 100 local disturbances lowered it, and r²SCAN+rVV10 relaxed it to zero stress. Plain r²SCAN then relaxed its atoms once more. Each site is a random Sc atom of a cell. The film only relaxes about the defect, and isn't melted or annealed with it, so an impurity that was there during growth may be bonded otherwise. Our plane-wave PAW DFT code relaxed each charge at fixed volume and spin, first in r²SCAN (500 eV) from distorted starts and from the neighbouring charges' structures, and then in HSE06 (450 eV) from the best of those, at Γ. Spin–orbit coupling and zero-point motion are left out. Charged cells have Kumagai and Oba's correction, and vertical levels that of Gake et al., both in our own code, with the film's dielectric constants from perturbation theory in r²SCAN, at Γ in one to three of its cells.", "known_error": "In our tests, mostly on vacancies, H and main-group guests in oxides and nitrides, a site's thermodynamic level in HSE06 moved by 0.05 eV in VASP at the same structures (root mean square), by 0.2 in a cell four times as large, and by 0.2 with 60% more starts, which moved a mean of six sites by 0.1. Most hardly moved, and a few by 1 eV or more. Those starts moved HSE06's vertical levels by 0.4 eV, and formation energies in both HSE06 and r²SCAN by 0.2, apart from two sites in Si₃N₄. Where we compared them, HSE06's gaps of such cells lay from about 1.5 eV under measured ones (SiO₂ and AlN) to about 1 over (Nb₂O₅), so whether a level near an edge is in a real film's gap isn't settled.", "check_against_measurements": "In HSE06, eleven vertical levels in amorphous oxides were 0.9 eV from measured absorption, photoemission and detrapping energies (root mean square), which misses our bar of 0.6, though an absorption also has the attraction that these leave out. The error in a change was 1.2 eV, against 2.1 for predicting none. HSE06's thermodynamic levels in two silicate glasses failed against redox potentials in melts: under 80% of pairs were in order, and changes were worse than predicting none. A melt compensates each charge and these cells don't, and the errors follow the defect's charge, by about 1 eV for each unit.", "definitions": "A level is the Fermi level at which two relaxed charges are equal in energy, whatever barrier lies between them. A vertical level keeps the atoms of its first charge, and has no attraction between electron and hole. Each method's edges are its own highest filled and lowest empty levels of the same cell with nothing added. They can be tail states, and they and the film's own traps can lie on the miscoordinated atoms that a fast quench leaves. U is the level at which a charge gains an electron less that at which it loses one. It is given only at sites where every carrier is on or beside the defect, and the spin on the Si changes in both steps with no bond between anions made or broken, so its mean needn't be the difference of the mean levels. A carrier counts as spread if under about half of it lies in a sphere of 15 atoms' volume. So small a cell can't hold a shallow, hydrogen-like state. A state with no unpaired electron is spin-restricted. Each method has its own state of each charge, which is the lowest that it found, except that one with a spread carrier has to be 0.7 eV lower to count, and one with a carrier trapped elsewhere 0.5 eV. Charges that weren't tried can be lower, as the film itself can trap further carriers. A bond is any contact within 0.45 Å of the covalent radii's sum that no third atom bridges at over 80°. Formation energies have the Fermi level at the method's own valence edge, and exchange atoms with Si and hcp Sc. They leave out what the glass itself gained, where undoing the defect shows a gain. If the Si held all the change, its formal valence would be the charge plus 3. An atom's spin or share is that in its Voronoi cell.", "charges_tried": ["+1", "0", "−1"], "site": "4 of 6", "place_angstrom": [8.2, 3.71, 2.39], "bonds_of_the_Sc_that_was_there_in_r2scan": "O at 2.03, O at 2.03, O at 2.10, O at 2.10, O at 2.11, O at 2.19 Å", "the_host_cells_atoms_by_number_of_bonds_in_r2scan": {"O": {"3": 13, "4": 43, "5": 7}, "Sc": {"5": 8, "6": 32, "7": 2}}, "structure_before_relaxing_made_from_the_r2scan_host": {"lattice_angstrom": [[11.027, -0.122, -0.189], [-0.12, 10.62, 0.17], [-0.19, 0.171, 10.776]], "positions_angstrom": {"O1": [2.89, 3.08, 10.77], "O2": [1.71, 7.63, 6.31], "O3": [9.1, 9.19, 2.52], "O4": [2.95, 7.36, 9.34], "O5": [10.65, 0.15, 7.75], "O6": [8.34, 1.77, 1.38], "O7": [5.42, 10.42, 2.35], "O8": [5.38, 1.63, 0.07], "O9": [8.6, 3.64, 9.01], "O10": [4.48, 5.34, 0.27], "O11": [9.45, 4.36, 0.92], "O12": [4.14, 10.11, 10.25], "O13": [6.62, 3.95, 1.01], "O14": [6.63, 7.41, 5.62], "O15": [5.94, 8.07, 9.3], "O16": [0.76, 5.6, 4.47], "O17": [7.19, 2.51, 3.78], "O18": [2.58, 1.16, 2.16], "O19": [5.64, 10.41, 7.6], "O20": [5.43, 2.51, 8.28], "O21": [4.78, 2.36, 5.37], "O22": [0.58, 3.05, 1.67], "O23": [3.97, 7.84, 4.57], "O24": [7.42, 6.65, 0.58], "O25": [2.36, 10.09, 7.26], "O26": [10.72, 2.45, 6.21], "O27": [9.4, 1.03, 9.89], "O28": [2.3, 2.55, 6.88], "O29": [0.96, 5.65, 10.34], "O30": [1.84, 0.39, 9.85], "O31": [2.12, 5.39, 2.17], "O32": [0.4, 8.61, 9.09], "O33": [4.26, 7.55, 1.46], "O34": [9.73, 8.74, -0.01], "O35": [9.16, 7.34, 4.22], "O36": [3.1, 5.13, 5.84], "O37": [6.96, 10.06, 10.73], "O38": [10.52, 9.24, 5.62], "O39": [3.54, 4.68, 8.58], "O40": [1.35, 8.22, 3.77], "O41": [11.09, 0.06, 1.25], "O42": [9.83, 6.76, 6.66], "O43": [10.41, 6.72, 1.72], "O44": [6.25, 4.98, 9.05], "O45": [6.51, 7.95, 2.59], "O46": [0.88, 5.03, 7.56], "O47": [1.72, 0.42, 4.64], "O48": [4.54, 7.12, 7.3], "O49": [4.6, 2.7, 2.71], "O50": [0.0, 3.03, 9.31], "O51": [5.93, 4.58, 6.08], "O52": [9.88, 0.93, 3.95], "O53": [4.34, 10.42, 4.97], "O54": [9.8, 3.81, 3.63], "O55": [8.12, 8.81, 7.96], "O56": [1.45, 8.19, 0.75], "O57": [7.37, 5.39, 3.35], "O58": [1.94, 3.0, 3.96], "O59": [8.65, 4.44, 6.41], "O60": [4.61, 5.44, 3.57], "O61": [9.11, 6.43, 9.35], "O62": [7.87, 1.87, 6.7], "O63": [7.07, 10.08, 5.03], "Sc64": [2.46, 9.35, 9.08], "Sc65": [-0.14, 10.44, 10.15], "Sc66": [5.54, 8.98, 0.95], "Sc67": [8.99, 9.73, 4.45], "Sc68": [4.95, 6.31, 5.55], "Sc69": [5.68, 6.03, 1.89], "Sc70": [2.48, 6.34, 7.51], "Sc71": [3.37, 0.88, 0.34], "Sc72": [5.64, 3.76, 4.16], "Sc73": [2.7, 3.39, 2.0], "Sc74": [1.22, 3.93, 5.71], "Sc75": [6.25, 1.68, 1.88], "Sc76": [0.05, 4.94, 2.54], "Sc77": [2.6, 6.38, 3.9], "Sc78": [10.13, 2.63, 0.06], "Sc79": [8.93, -0.09, 0.85], "Sc80": [6.15, 0.87, 5.85], "Sc81": [5.58, 9.08, 4.0], "Sc82": [7.86, 8.22, 9.87], "Sc83": [9.63, 1.86, 7.99], "Sc84": [1.66, 4.04, 9.36], "Sc85": [0.03, 7.37, 5.23], "Sc86": [7.08, 3.67, 7.59], "Sc87": [2.77, 6.6, 0.54], "Sc88": [10.04, 8.7, 7.46], "Sc89": [0.25, 8.77, 2.19], "Sc90": [6.23, 8.53, 7.34], "Sc91": [-0.27, 7.25, 10.59], "Sc92": [9.09, 2.5, 4.99], "Sc93": [2.58, 9.24, 5.36], "Sc94": [3.46, 1.41, 4.06], "Sc95": [4.05, 3.46, 6.97], "Sc96": [4.89, 3.71, 10.18], "Sc97": [5.78, 0.57, 9.27], "Sc98": [9.92, 5.15, 7.85], "Sc99": [8.43, 7.24, 2.36], "Sc100": [8.11, 6.07, 5.29], "Sc101": [7.8, 5.11, 10.37], "Sc102": [4.82, 6.47, 9.22], "Sc103": [1.11, 0.87, 6.58], "Sc104": [0.62, 1.41, 3.02], "Si105": [8.2, 3.71, 2.39]}}, "gap_in_hse06_ev": 5.51, "gap_in_r2scan_ev": 4.25, "levels": [{"charges": "+1/0", "above_valence_edge_in_hse06_ev": 4.99, "below_conduction_edge_in_hse06_ev": 0.52, "above_valence_edge_in_r2scan_ev": 4.09, "notes_on_hse06": ["Here a carrier lies mainly on the film's atoms beyond the defect's first neighbours at charge 0, in a trap that the film has anyway or that the defect made."]}, {"charges": "0/−1", "above_valence_edge_in_hse06_ev": 4.5, "below_conduction_edge_in_hse06_ev": 1.02, "above_valence_edge_in_r2scan_ev": 3.74, "notes_on_hse06": ["Here a carrier lies mainly on the film's atoms beyond the defect's first neighbours at charge 0, in a trap that the film has anyway or that the defect made."]}, {"charges": "+1/−1", "above_valence_edge_in_hse06_ev": 4.74, "below_conduction_edge_in_hse06_ev": 0.77, "above_valence_edge_in_r2scan_ev": 3.91}], "vertical_levels": [{"from_charge": "−1", "to_charge": "0", "above_valence_edge_in_hse06_ev": 2.23, "below_conduction_edge_in_hse06_ev": 3.28}], "states_in_hse06": [{"charge": "+1", "unpaired_electrons": 0, "lowest_of_the_charges_tried_at_fermi_levels": "below 4.74 eV", "formation_energy_in_r2scan_ev": -0.3, "correction_included_in_hse06_ev": -0.02, "bonds_of_the_added_Si": "O at 1.70, O at 1.73, O at 1.73, O at 1.75, O at 1.77 Å", "other_minima": [{"uncorrected_energy_over_this_in_hse06_ev": 0.29, "unpaired_electrons": 0}], "unpaired_electrons_tried_in_either_method": [0], "starts": {"HSE06": 2, "r²SCAN": 8}, "largest_force_ev_per_angstrom": 0.012, "relaxed_positions_of_atoms_that_moved_over_0.15_angstrom": {"O6": [8.32, 1.67, 1.26], "O9": [8.37, 3.5, 9.23], "O11": [9.17, 4.31, 1.25], "O13": [6.77, 4.01, 1.43], "O17": [7.32, 2.81, 3.56], "O50": [-0.23, 3.3, 9.24], "O54": [9.51, 3.94, 3.6], "O59": [8.63, 4.49, 6.6], "O61": [9.1, 6.32, 9.46], "Sc75": [6.35, 1.81, 1.8], "Sc78": [9.89, 2.64, 0.11], "Sc96": [4.68, 3.69, 10.01], "Sc100": [8.22, 6.12, 5.42], "Si105": [8.11, 4.04, 2.58]}}, {"charge": "0", "unpaired_electrons": 1, "carriers": "some trapped elsewhere in the film", "formation_energy_in_r2scan_ev": 3.79, "bonds_of_the_added_Si": "O at 1.70, O at 1.73, O at 1.73, O at 1.75, O at 1.77 Å", "atoms_with_most_spin": [{"atom": "Sc97", "spin": 0.29, "from_the_added_atom_angstrom": 5.8, "bonds": "O at 2.01, O at 2.11, O at 2.13, O at 2.16, O at 2.24 Å"}, {"atom": "Sc83", "spin": 0.25, "from_the_added_atom_angstrom": 6.0, "bonds": "O at 2.01, O at 2.08, O at 2.11, O at 2.32, O at 2.37, O at 2.39 Å"}, {"atom": "Sc86", "spin": 0.1, "from_the_added_atom_angstrom": 5.2, "bonds": "O at 2.08, O at 2.11, O at 2.12, O at 2.16, O at 2.16, O at 2.22 Å"}], "other_minima": [{"uncorrected_energy_over_this_in_hse06_ev": 0.64, "unpaired_electrons": 1, "carriers": "on or beside the defect"}], "unpaired_electrons_tried_in_either_method": [1], "starts": {"HSE06": 3, "r²SCAN": 14}, "largest_force_ev_per_angstrom": 0.011, "relaxed_positions_of_atoms_that_moved_over_0.15_angstrom": {"O6": [8.34, 1.69, 1.25], "O9": [8.47, 3.62, 9.21], "O11": [9.18, 4.32, 1.24], "O13": [6.78, 4.02, 1.4], "O14": [6.74, 7.32, 5.75], "O17": [7.32, 2.82, 3.52], "O27": [9.6, 1.04, 9.98], "O41": [11.16, -0.06, 1.3], "O50": [-0.2, 3.25, 9.22], "O54": [9.51, 3.96, 3.59], "O59": [8.64, 4.45, 6.6], "O62": [7.81, 1.91, 6.47], "Sc75": [6.37, 1.82, 1.77], "Sc78": [9.93, 2.67, 0.09], "Sc81": [5.52, 9.19, 3.88], "Sc96": [4.68, 3.7, 10.01], "Sc97": [5.9, 0.69, 9.21], "Sc98": [9.95, 5.07, 7.99], "Sc100": [8.25, 6.09, 5.43], "Si105": [8.11, 4.05, 2.57]}}, {"charge": "−1", "unpaired_electrons": 0, "carriers": "on or beside the defect", "lowest_of_the_charges_tried_at_fermi_levels": "above 4.74 eV", "formation_energy_in_r2scan_ev": 7.53, "correction_included_in_hse06_ev": 0.16, "bonds_of_the_added_Si": "O at 1.70, O at 1.71, O at 1.72, Sc at 2.75, Sc at 2.93 Å", "other_minima": [{"uncorrected_energy_over_this_in_hse06_ev": 0.77, "unpaired_electrons": 2, "carriers": "some trapped elsewhere in the film"}], "unpaired_electrons_tried_in_either_method": [0, 2], "starts": {"HSE06": 2, "r²SCAN": 31}, "largest_force_ev_per_angstrom": 0.045, "relaxed_positions_of_atoms_that_moved_over_0.15_angstrom": {"O6": [8.36, 1.66, 1.25], "O9": [8.41, 3.55, 9.26], "O11": [9.09, 4.35, 1.26], "O13": [6.44, 3.98, 0.79], "O14": [6.8, 7.13, 5.79], "O15": [6.02, 8.06, 9.15], "O17": [7.02, 2.02, 4.38], "O21": [4.59, 2.3, 5.38], "O22": [0.39, 3.09, 1.72], "O27": [9.59, 1.04, 9.95], "O50": [-0.19, 3.33, 9.28], "O51": [5.88, 4.42, 6.09], "O54": [9.41, 3.94, 3.74], "O57": [7.51, 5.52, 3.17], "O59": [8.67, 4.41, 6.61], "O62": [7.94, 1.81, 6.9], "O63": [6.96, 9.8, 5.16], "Sc72": [5.67, 3.57, 4.18], "Sc75": [6.44, 2.02, 1.76], "Sc78": [9.86, 2.67, 0.12], "Sc81": [5.47, 9.15, 3.87], "Sc90": [6.36, 8.57, 7.21], "Sc92": [8.96, 2.37, 5.04], "Sc100": [8.33, 6.01, 5.37], "Sc101": [7.64, 5.11, 10.43], "Si105": [8.11, 4.03, 2.64]}}]}